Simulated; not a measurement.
{"formula": "CoGaSn", "space_group": "I4/mmm", "property": "magnetic moments under pressure", "method": {"name": "r²SCAN, from cells of slightly less and more volume with the shape and atoms relaxed, at 0 K", "program": "dft", "known_error": "In our tests of r²SCAN on three strongly magnetic metals, the net moment's fall with pressure was within 12% of the measured one in two of them, but three times too small in YFe₂, and in 29 crystals whose d ln m/d ln V was 1 or more, another meta-GGA found no magnetic order in half, and typically differed by a factor of two in the rest."}, "notes": ["The values leave out spin–orbit coupling.", "The remaining notes are on the crystal's structure and ground state.", "r²SCAN puts the magnetic metals Cr, Fe and Co too low in energy beside many of their compounds, so one that has been made can seem unstable, most of all where that element is among its competing phases. r²SCAN puts grey tin, the reference for Sn, about 0.1 eV per atom too far below white tin, the metal (against the real difference in Mehl et al., arXiv:2010.07168). So a metal's formation energy can be about 0.1 eV too high for each Sn atom, as our fit to measured intermetallics also finds, with a wide scatter. That changes its energy above the hull only where elemental Sn is a competing phase."], "caution": "The crystal's structure or ground state is in some doubt; see the notes after the results.", "structure": {"cell": {"a": 3.912, "c": 12.564}, "sites": [["Co", "4e", 0, 0, 0.1113], ["Ga", "4c", 0, 0.5, 0], ["Sn", "4e", 0, 0, 0.3173]], "relaxed_in": "r²SCAN", "starting_structure": "a calculated one from the Alexandria database"}, "values": {"log_moment_slope_with_log_volume": 7.55, "hydrostatic_bulk_modulus_GPa": 105}, "ground_state": {"method": "r²SCAN", "program": "dft", "energy_above_hull_meV_per_atom": 165, "magnetic_order": "antiferromagnetic"}, "notes_on_the_results": {"notes": ["With 2% less and more volume (steps of 0.02 in ln V), and the shape and atoms relaxed, in the same magnetic order, the pressure changes by +2.21 and −1.97 GPa, which is a bulk modulus of 105 GPa. Each 1% of volume changes a by 0.42% and c by 0.17%.", "The integral of the spin density's size, which is 0.19 μB per atom, changes by −14.50% when squeezed and by +15.70% when stretched, so d ln m/d ln V is 7.55.", "The remaining notes are on the crystal's structure and ground state.", "DFT often gives a metal weak moments that the real one lacks, so this one's may not be real."]}, "run_times": {"this_property": ["r²SCAN relaxation in a fixed cell, 7 runs (12 atoms, 540 k-points, spin-polarised): from 18 s (1 step) to 68 s (2 steps) on 16 vCPUs, summing to 5.9 min."]}}